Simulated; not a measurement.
{"formula": "Li2ZnGe", "space_group": "F-43m", "property": "second-order optical susceptibility", "method": {"name": "r²SCAN perturbation theory to third order, for the electrons at low frequency with the ions held", "program": "The DFT code, with our own scripts for the figures over directions", "known_error": "The error of these figures isn't known, since our tests against measurement counted no such run."}, "notes": ["The response has local fields but no excitons, and keeps r²SCAN's own gap, which is about 0.3 eV on its k-mesh, though a mesh can miss the band edges.", "A direction in square brackets is a lattice vector's.", "The remaining notes are on the crystal's structure and ground state.", "A real form can lie above another if it is made at high pressure or temperature. DFT can also misrank two forms, as r²SCAN puts rutile above anatase, and hcp Co above bcc."], "caution": "Some of these results are doubtful; see the notes after them.", "values": {"powder_d_pm_per_V": null, "largest_d_with_pump_and_harmonic_polarised_alike_pm_per_V": null}, "structure": {"cell": {"a": 6.099}, "sites": [["Li", "4a", 0, 0, 0], ["Li", "4c", 0.25, 0.25, 0.25], ["Zn", "4b", 0.5, 0.5, 0.5], ["Ge", "4d", 0.75, 0.75, 0.75]], "relaxed_in": "r²SCAN", "starting_structure": "a measured one from the Crystallography Open Database"}, "ground_state": {"method": "r²SCAN", "program": "dft", "energy_above_hull_meV_per_atom": 25, "magnetic_order": "none"}, "notes_on_the_results": {"notes": ["This run failed a check, so its figures are only in these notes, as calculated, and aren't given as values. In r²SCAN the gap is only 0.29 eV, under our limit of 0.3 eV, below which a response of third order may be far off.", "d = χ⁽²⁾/2 in pm/V, with x, y and z along a, b and c: d₁₄ = +499, and symmetry gives the rest.", "Kurtz and Perry's root mean square over orientations, as for a powder, is 422 pm/V. With the pump and its harmonic polarised alike, d reaches 576 pm/V, along [111].", "The electrons' refractive index at low frequency is 4.655. Miller's ratio, the powder's d over the cube of the mean susceptibility of 20.7, is 0.048 pm/V. The run bounds its own numerical error at 0.15 pm/V in an entry of d.", "The remaining notes are on the crystal's structure and ground state.", "The crystal lies 25 meV per atom above another structure of this formula, one from the Materials Project in space group P-3m1.", "In r²SCAN, a gap as narrow as this crystal's is often half the real one, or less."]}, "run_times": {"this_property": ["r²SCAN DFPT Raman tensors and χ⁽²⁾ with their ground state (4 atoms, 6×6×6 k-mesh, 10×10×10 k-mesh for the density and further k-points of its own for the field's response): 28 s on 16 vCPUs (AMD EPYC)."]}}